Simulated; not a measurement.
{"formula": "Ti4V2Mo5", "space_group": "P-1", "property": "magnetic ground state among collinear orders", "method": {"name": "r²SCAN", "program": "dft", "known_error": "On metals of V to Ni other than oxides and halides in our tests, it told rightly whether a magnet has a net moment or is an antiferromagnet in 82 of 96, made strong magnets' net moments 14% too large on average, and gave moments to 13 of 22 that have no magnetic order. Its competing phases and elements may have used any of our builds. Put on one zero, their energies agreed within 0.13 meV per atom in nine of ten, but about one magnetic run in fifty ended in another state."}, "notes": ["The moments are spins alone, and a site's is that within a sphere whose radius is about 0.4 of its atom's shortest bond.", "A label such as Ti2 counts that element's sites, in the structure's order.", "Plain r²SCAN's moments in the antiferromagnetic metals that we tested were about right where the measured ones are large, but 1 to 2 μB too high where those are about 2 μB or less. Plain r²SCAN also gives moments, small or large, to many metals that have no magnetic order."], "caution": "Some of these results are doubtful; see the notes after them.", "structure": {"cell": {"a": 2.784, "b": 6.752, "c": 9.188, "alpha": 90.34, "beta": 85.32, "gamma": 81.39}, "sites": [["Ti", "2i", 0.1083, 0.1842, 0.5505], ["Ti", "2i", 0.1903, 0.3534, 0.091], ["V", "2i", 0.3773, 0.7253, 0.1834], ["Mo", "1a", 0, 0, 0], ["Mo", "2i", 0.2956, 0.5449, 0.6377], ["Mo", "2i", 0.4393, 0.911, 0.728]], "relaxed_in": "r²SCAN", "starting_structure": "a calculated one from the Alexandria database"}, "values": {"magnetic_order": "antiferromagnetic", "kind_of_order_is_decided_in_this_method": true, "net_moment_μB_per_formula_unit": 0.0, "site_moments_μB": {"Ti2": [0.09, -0.09], "V": [0.86, -0.86], "Mo1": [0.11, -0.11], "Mo2": [0.07, -0.07]}, "list_of_orders": [{"order": "the ground state's order (spins opposed in all of the V–V pairs at 2.78 Å, all at 4.49 Å and none at 6.58 Å)", "energy_meV_per_magnetic_atom": -6.8}, {"order": "spins opposed in all of the V–V pairs at 2.78 Å, none at 4.49 Å and all at 6.58 Å", "energy_meV_per_magnetic_atom": -6.7}, {"order": "spins opposed in all of the V–V pairs at 2.78 Å, all at 4.49 Å and all at 6.58 Å (0.7 μB on V)", "energy_meV_per_magnetic_atom": -6.4}, {"order": "spins opposed in half of the V–V pairs at 2.78 Å, half at 4.49 Å and half at 6.58 Å (0.5 μB on V)", "energy_meV_per_magnetic_atom": -3.0}, {"order": "no moments", "energy_meV_per_magnetic_atom": 0}]}, "ground_state": {"method": "r²SCAN", "program": "dft", "energy_above_hull_meV_per_atom": 58}, "notes_on_the_results": {"notes": ["By their coarse meshes of k-points, the list's energies can be several meV off.", "Spins are opposed in all of the V–V pairs at 2.78 Å. The spins form (1 0 −1) layers 1.0 to 1.6 Å apart, two up and two down. DFT often gives a metal weak moments that the real one lacks, so this one's may not be real.", "This is the lowest state found from 16 collinear starts. The list's distances and energies, per V, are from rougher runs with fewer k-points, on the structure relaxed from parallel spins. With the two compared states relaxed and with the full k-points, this state lies 13.5 meV per V below the state without moments."]}}